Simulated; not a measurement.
{"film": "amorphous InGaZnO₄ of low density (4.75 g/cm³)", "defect": "two H in an oxygen vacancy", "method": "Plane-wave PAW DFT in VASP 6.6.1, with the potentials In_d, Ga_d_GW, Zn, O and H, at 450 eV, in a periodic amorphous cell of about 72 metal atoms, made self-consistent at the one k-point (¼, ¼, ¼). Each run begins with a rough one in PBEsol, which in a charged cell gives a BRMIX warning, as it starts from neutral atoms. Every run is a single point at a structure that r²SCAN relaxed in our DFT code, in a cell that a learned potential had quenched. A defect's structure is a minimum from a search about one site. It needn't be the lowest there, nor its charge the stable one. The cell has one defect for about 100 O, and a uniform background cancels any charge. Its O are matched to the perfect film's by the least movement, which also names any vacant site, and a distance from the defect is from the nearest of that site and its H. r²SCAN and LAK are meta-GGAs, and HSE06 is a screened hybrid. A shift is a core electron's binding energy, as XPS sees it, less its element's mean in the perfect cell. An initial-state shift has no hole, and is that of the depth of r²SCAN's 1s level, for the metals too. A shift with the hole comes from the cost in total energy of taking an electron from one atom's O 1s, In 3d, Ga 2p or Zn 2p shell and out of the cell, while the valence electrons relax, without spin, and the atoms and the other core electrons are held. That cost less the 1s level's depth is set against its mean over eight O, or two atoms of that metal, drawn at random from the perfect cell, and the difference is added to the initial-state shift. A defect's cell is aligned with the perfect one on the levels of the half of the atoms that lie furthest from the defect. The atoms described are any hydroxyl's O, the nearest metal to any H on metal and, where electrons are trapped, the nearby metal or pair of metals whose spheres gain most s electrons in r²SCAN. Beside an H, those must also match the metals that hold the electrons in our DFT code. If that leaves no O or no metal, the most changed one is added, which is that within 4 Å whose 1s level the defect moves most, up or down. In, Ga and Zn count as bonded to O within 2.65, 2.35 and 2.5 Å, and to H within 2.45, 2.2 and 2.25, and H to O within 1.3. Sites with no such form, which can be most of them, give no value. Two sites that lead to one form count once, and a quantity is over those that have it in all its methods.", "film's_making": "The film is modelled by 8 cubic, periodic and stoichiometric cells of 168 atoms, with no surface and no hydrogen of their own. A learned potential cooled each from a melt, at 10 K/ps from 1,900 to 700 K, in a swollen box that it then released, which left it less dense, with wider voids. r²SCAN relaxed the cells to zero pressure, though a cube keeps a shear stress of about 1 GPa, and aged them: it put a vacancy (neutral, and +2) or a proton at each O, or a hydride beside each metal atom, relaxed, undid that and relaxed again, and kept any form that was over 0.04 eV lower with no O–O or metal–metal bond. A wider search can still find lower ones. A sputtered or ALD film isn't made so, and its structure may differ.", "known_errors": "An initial-state shift can have the wrong sign beside a defect: in our first 450 or so defects, r²SCAN's hole added 0.4 to 1.0 eV at a hydroxyl, and took 0.3 to 1.0 eV from a metal with trapped electrons, 0.2 ± 0.1 from a hydride's metal and 0.1 ± 0.2 from an O beside a vacancy. Beside a charged defect that was alone, with no free carriers, the shifts would be roughly 0.2 eV higher for each positive charge and lower for each negative one, which can be 100% of them, and that isn't added. The few drawn atoms leave the zero of the shifts with a hole unsure by about 0.04 eV, or 8% of a shift of 0.5 eV. In five defects' cells, a cutoff of 600 eV or four k-points moved r²SCAN's shifts by at most 0.01 eV, or 2% of their mean size. Between gases, such shifts were within about 5% of those of PySCF with all electrons, though each metal had only two or three gases. No larger cell was tried, and no second code has repeated a film.", "lab_check": "Against hydroxyls' measured O 1s shifts in eight crystalline hydroxides and oxyhydroxides, r²SCAN's were 14% (0.16 eV) off on average, mostly too small, which passes our bar of 25%. LAK's and HSE06's were 12% off. In amorphous InGaZnO₄, ZnGa₂O₄ and ZnAl₂O₄, seven separations of O 1s from a metal's line, less the same in that metal's own oxide, were 92% (0.23 eV) off in r²SCAN, which misses that bar, though the sources themselves scatter by 0.1 to 0.3 eV. The shifts of metal–metal bonds in GaSe and InSe had the right sign and were 33% too small, but are too few for a test. No shift at a vacancy or a hydride was checked.", "summary_of": "XPS shifts", "density_g/cm³": 4.75, "cells": 8, "the Ga 2p shift of the nearest metal to an H on metal at charge +2, with the hole, in eV": {"values": 6, "mean": {"r²SCAN": 0.56, "LAK": 0.59, "HSE06": 0.6}, "standard_deviation": {"r²SCAN": 0.44, "LAK": 0.45, "HSE06": 0.46}, "least": {"r²SCAN": 0.09, "LAK": 0.09, "HSE06": 0.1}, "most": {"r²SCAN": 1.21, "LAK": 1.23, "HSE06": 1.27}}, "the Ga 2p shift of the nearest metal to an H on metal at charge 0, with the hole, in eV": {"values": 8, "how_many_of_those_are_of_a_form_that": {"leaves a lasting rearrangement of the film": 2, "lies over another that a wider search found at its site": 1}, "mean": {"r²SCAN": 0.01, "LAK": 0.01, "HSE06": 0.01}, "standard_deviation": {"r²SCAN": 0.18, "LAK": 0.19, "HSE06": 0.2}, "least": {"r²SCAN": -0.24, "LAK": -0.22, "HSE06": -0.25}, "most": {"r²SCAN": 0.29, "LAK": 0.29, "HSE06": 0.3}}, "the In 3d shift of the nearest metal to an H on metal at charge 0, with the hole, in eV": {"values": 6, "how_many_of_those_are_of_a_form_that": {"lies over another that a wider search found at its site": 1, "leaves a lasting rearrangement of the film": 1}, "mean": {"r²SCAN": 0.13, "LAK": 0.15, "HSE06": 0.11}, "standard_deviation": {"r²SCAN": 0.16, "LAK": 0.18, "HSE06": 0.18}, "least": {"r²SCAN": -0.12, "LAK": -0.12, "HSE06": -0.16}, "most": {"r²SCAN": 0.31, "LAK": 0.35, "HSE06": 0.31}}, "the O 1s shift of a hydroxyl's O at charge +2, with the hole, in eV": {"values": 8, "how_many_of_those_are_of_a_form_that": {"leaves a lasting rearrangement of the film": 1}, "mean": {"r²SCAN": 2.07, "LAK": 2.2, "HSE06": 2.12}, "standard_deviation": {"r²SCAN": 0.27, "LAK": 0.28, "HSE06": 0.28}, "least": {"r²SCAN": 1.71, "LAK": 1.8, "HSE06": 1.75}, "most": {"r²SCAN": 2.51, "LAK": 2.62, "HSE06": 2.56}}, "the O 1s shift of the most changed O within 4 Å at charge 0, with the hole, in eV": {"values": 10, "how_many_of_those_are_of_a_form_that": {"lies over another that a wider search found at its site": 2, "leaves a lasting rearrangement of the film": 2}, "mean": {"r²SCAN": -0.12, "LAK": -0.11, "HSE06": -0.12}, "standard_deviation": {"r²SCAN": 0.41, "LAK": 0.42, "HSE06": 0.43}, "least": {"r²SCAN": -0.86, "LAK": -0.86, "HSE06": -0.89}, "most": {"r²SCAN": 0.62, "LAK": 0.6, "HSE06": 0.63}}, "the Zn 2p shift of the nearest metal to an H on metal at charge 0, with the hole, in eV": {"values": 6, "how_many_of_those_are_of_a_form_that": {"lies over another that a wider search found at its site": 2, "leaves a lasting rearrangement of the film": 1}, "mean": {"r²SCAN": 0.08, "LAK": 0.09, "HSE06": 0.07}, "standard_deviation": {"r²SCAN": 0.35, "LAK": 0.38, "HSE06": 0.37}, "least": {"r²SCAN": -0.5, "LAK": -0.54, "HSE06": -0.54}, "most": {"r²SCAN": 0.41, "LAK": 0.46, "HSE06": 0.43}}, "the change from the perfect film in the mean initial-state shift of the O other than a hydroxyl's within 4 Å of the defect at charge +2, in eV": {"values": 8, "how_many_of_those_are_of_a_form_that": {"leaves a lasting rearrangement of the film": 1}, "mean": {"r²SCAN": 0.26}, "standard_deviation": {"r²SCAN": 0.05}, "least": {"r²SCAN": 0.19}, "most": {"r²SCAN": 0.32}}, "the change from the perfect film in the mean initial-state shift of the O within 4 Å of the defect at charge 0, in eV": {"values": 10, "how_many_of_those_are_of_a_form_that": {"lies over another that a wider search found at its site": 2, "leaves a lasting rearrangement of the film": 2}, "mean": {"r²SCAN": 0.01}, "standard_deviation": {"r²SCAN": 0.07}, "least": {"r²SCAN": -0.13}, "most": {"r²SCAN": 0.11}}, "the change from the perfect film in the number of the cell's O other than a hydroxyl's with an initial-state shift of over +0.8 eV at charge +2": {"values": 8, "how_many_of_those_are_of_a_form_that": {"leaves a lasting rearrangement of the film": 1}, "mean": {"r²SCAN": 1.5}, "standard_deviation": {"r²SCAN": 1.41}, "least": {"r²SCAN": 0.0}, "most": {"r²SCAN": 3.0}}, "the change from the perfect film in the number of the cell's O with an initial-state shift of over +0.8 eV at charge 0": {"values": 10, "how_many_of_those_are_of_a_form_that": {"lies over another that a wider search found at its site": 2, "leaves a lasting rearrangement of the film": 2}, "mean": {"r²SCAN": -0.1}, "standard_deviation": {"r²SCAN": 0.88}, "least": {"r²SCAN": -2.0}, "most": {"r²SCAN": 1.0}}}